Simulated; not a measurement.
{"formula": "Ti5PdZn6", "space_group": "Immm", "property": "a calculation that gave no result", "of": {"calculation": "magnetocrystalline anisotropy", "settings": {"functional": "r2SCAN", "self-consistent": false}}, "method": {"name": "magnetocrystalline anisotropy, for the crystal as relaxed in r²SCAN", "program": "dft"}, "notes": ["The remaining notes are on the crystal's structure and ground state.", "r²SCAN can give a metal moments that are too large, or that the real one lacks, and can choose the wrong order."], "caution": "The crystal's structure or ground state is in some doubt; see the notes after the results.", "structure": {"cell": {"a": 3.974, "b": 7.592, "c": 12.019}, "sites": [["Ti", "2a", 0, 0, 0], ["Ti", "4i", 0, 0, 0.3233], ["Ti", "4j", 0.5, 0, 0.1618], ["Pd", "2d", 0.5, 0, 0.5], ["Zn", "4h", 0, 0.2388, 0.5], ["Zn", "8l", 0, 0.2558, 0.1638]], "relaxed_in": "r²SCAN", "starting_structure": "a calculated one from the Alexandria database"}, "ground_state": {"method": "r²SCAN", "program": "dft", "energy_above_hull_meV_per_atom": 64, "magnetic_order": "ferrimagnetic", "kind_of_order_is_decided_in_this_method": false}, "notes_on_the_results": {"notes": ["The anisotropy is not settled, since the spins' response to spin–orbit coupling could not be solved.", "The remaining notes are on the crystal's structure and ground state.", "The magnetic order is undecided, since the lowest states are too close to rank with confidence.", "In its magnetic order, a distortion shifts atoms by up to 0.02 Å, which is averaged out in the structure that is given."]}, "run_times": {"this_calculation": ["r²SCAN single point with force-theorem magnetic anisotropy, stopped by an error (12 atoms, 225 k-points, spin-polarised): 93 s on 16 vCPUs (AMD EPYC)."]}}